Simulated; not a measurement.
{"property": "hyperfine couplings of a paramagnetic defect, as ESR and ENDOR would see them", "host": "crystalline InGaZnO₄, with Ga and Zn ordered in rows", "formula": "InGaZnO4", "defect": "an interstitial F", "symbol": "F_i", "charge": 2, "spin_S": "3/2", "method": "Every coupling is calculated by DFT, and not measured, in the plane-wave PAW program VASP 6.6.1 (a patched build), with the tensors as in Szász, Hornos, Marsman and Gali (Phys. Rev. B 88, 075202). Each is under its method's name: the screened hybrid HSE06; DD-PBE0, an unscreened hybrid with a share of 1/ε∞ = 0.247 of exact exchange (with ε∞ from r²SCAN in our DFT code); the meta-GGA r²SCAN; or the GGA PBEsol. With less exact exchange a trapped carrier tends to spread further. The cell has 168 sites, on r²SCAN's lattice from our DFT code, with the Γ point alone, a cutoff of 405 eV and the PAW files F, Ga_d_GW, In_d, O and Zn_GW. The starting structure and the spin came from an earlier search over sites, shapes and spins, in r²SCAN and HSE06 in our DFT code. HSE06 relaxed it at that spin, aiming at forces under 0.05 eV/Å. Each method was then made self-consistent at that one structure and spin, from HSE06's orbitals. The contact term includes VASP's perturbative term for the core's polarisation at F and O, which VASP finds with a GGA's potential in every method. It leaves out the frozen core's polarisation at Ga, In and Zn. No zero-field splitting is given, since this method can't give one for spins on heavier atoms or on separate anions. The calculation is scalar-relativistic, with no spin–orbit coupling, and so has no g shift and no orbital term. It has no vibrations either. Nuclear spins, moments and abundances are from EasySpin's table, after Stone (IAEA INDC(NDS)-0658 and 0650). For Zn the quadrupole moment is from Stone's later table (INDC(NDS)-0833).", "lab_check": "For nuclei other than transition-metal guests' own, the method passed its check against 73 measured couplings of 45 centres: HSE06's median error in a coupling's size was 7%, with 65 within 30%. DD-PBE0's was 7%, r²SCAN's 10% and PBEsol's 19%. HSE06's median error in 16 measured quadrupole couplings' sizes was 8%, and 58 of 71 centres had the point group of their source's model. Signs weren't checked, and many of the measured values were read from abstracts or from others' tables. Another 8 measured centres have no finished calculation.", "known_error": "In tests in HSE06 on a few centres, the largest coupling of the atom with the most spin changed by up to 7% in a cell twice as large (5 centres, in SiC, AlN, Si₃N₄ and HfO₂), by up to 3% with a higher cutoff and finer grids (9 centres), and by under 1% when relaxed further (10). In the first two of those tests, weaker couplings changed by up to 11% and 6%. All of those were at the Γ point. For five more centres in smaller cells of InGaZnO₄, In₂O₃ and ZnO, three of them at a mean-value point, the higher cutoff and finer grids changed none by over 4%. In narrower gaps the spin reaches further, and the errors are larger: for Se⁺ in Si, in PBEsol, 512 sites on a mesh changed the nearest Si's coupling by about 20%, and a weaker one by over a factor of two. Each PAW file was tested on a few small radicals or free ions, against all-electron X2C in PySCF in the same functional, with the coupling's operator by our own code. Each isotope below has VASP's error in a for the worst test with s-like spin, and for the worst with pure p or d spin, whose a comes from polarisation alone, where there was such a test. Those errors are percentages of the all-electron HSE06 value, and a positive one lies on the side away from zero. With p or d spin, much of r²SCAN's and PBEsol's difference from HSE06 in a is this error in the core's treatment, so b and the atoms' spins compare the functionals more fairly. The field gradients weren't tested in that way. Quadrupole couplings of B, Zn, Ga, Ge and In may be somewhat off. Searching 61 defects again, with three times the random moves, found a lower state at 7 of their 183 stable charges (4%).", "definitions": "Couplings are for H = S·A·I, with the state's whole spin S, and include the sign of the isotope's magnetic moment. The isotropic part a is the contact term. The axial part b is half of the dipolar principal value of largest size, so an axial tensor has a + 2b along its axis and a − b across it. At g = 2, 28.0 MHz splits a line by 1 mT. Vzz is the electric field gradient's principal value of largest size, and η is |Vxx − Vyy|/|Vzz|. In the methods other than HSE06, b and Vzz are from the principal values whose axes lie nearest to HSE06's. An atom's spin is the net spin, in electrons, of all the space that is nearer to it than to any other atom, so a vacancy's is shared among its neighbours. The parts by angular momentum are those within its PAW sphere, which misses much of a diffuse orbital and can take in some of a neighbour's. Places are in Å from the defect's middle. They and the axes are in the Cartesian frame of the primitive cell below. A small v is a vacancy.", "structure_in_HSE06": {"in_words": "One F lies between the sites, with 1 Ga at 1.92 Å, 2 Zn at 1.99 to 2.00 Å and 3 O at 2.33 to 2.43 Å.", "atoms_as_element_x_y_z_spin": ["F 0.00 0.00 0.00 0.03", "Ga -1.65 -0.98 0.04 -0.01", "Zn 1.78 -0.88 -0.04 0.01", "Zn 0.14 1.99 -0.05 0.01", "O -2.03 1.09 0.34 0.58", "O -0.08 -2.32 0.36 0.58", "O 2.06 1.20 0.48 0.32", "O -1.64 -0.95 -1.89 0.02", "O 1.65 -0.95 -2.02 0.01", "O 0.00 1.91 -2.03 0.01", "O -1.66 -0.95 2.06 0.00", "O 1.74 -0.89 2.17 0.00", "O 0.09 1.96 2.17 0.00", "O -0.04 -3.80 2.18 0.35", "O -3.31 1.89 2.17 0.35", "O 3.28 1.91 2.32 0.62"]}, "spin_on_all_atoms_by_element": {"HSE06": {"F": 0.04, "Ga": -0.05, "In": -0.01, "O": 2.99, "Zn": 0.03}, "DD-PBE0": {"F": 0.04, "Ga": -0.05, "In": -0.01, "O": 2.99, "Zn": 0.04}, "r²SCAN": {"F": 0.04, "Ga": -0.04, "In": -0.01, "O": 2.89, "Zn": 0.13}, "PBEsol": {"F": 0.04, "Ga": -0.03, "In": 0.0, "O": 2.79, "Zn": 0.2}}, "isotopes": {"¹⁹F": {"I": "1/2", "γ/2π_MHz/T": 40.078, "natural_abundance_percent": 100.0, "tests_on_radicals": {"with s-like spin": {"all_electron_a_in_HSE06_MHz": 999, "VASP's_error_percent": {"HSE06": -1, "r²SCAN": 7, "PBEsol": 0}}, "with pure p spin": {"all_electron_a_in_HSE06_MHz": 153, "VASP's_error_percent": {"HSE06": 32, "r²SCAN": 205, "PBEsol": 59}}, "VASP's_error_in_b_in_HSE06_percent": 1}}, "¹⁷O": {"I": "5/2", "γ/2π_MHz/T": -5.774, "Q_barn": -0.0256, "natural_abundance_percent": 0.038, "tests_on_radicals": {"with s-like spin": {"all_electron_a_in_HSE06_MHz": -275, "VASP's_error_percent": {"HSE06": 3, "r²SCAN": 15, "PBEsol": 6}}, "with pure p spin": {"all_electron_a_in_HSE06_MHz": -58.8, "VASP's_error_percent": {"HSE06": 5, "r²SCAN": 69, "PBEsol": 19}}, "VASP's_error_in_b_in_HSE06_percent": 2}}, "⁶⁹Ga": {"I": "3/2", "γ/2π_MHz/T": 10.248, "Q_barn": 0.171, "natural_abundance_percent": 60.108, "tests_on_radicals": {"with s-like spin": {"all_electron_a_in_HSE06_MHz": 1783, "VASP's_error_percent": {"HSE06": -1, "r²SCAN": -3, "PBEsol": 0}}, "with pure p spin": {"all_electron_a_in_HSE06_MHz": -310, "VASP's_error_percent": {"HSE06": 22, "r²SCAN": 31, "PBEsol": 5}}, "VASP's_error_in_b_in_HSE06_percent": -2}}, "⁶⁷Zn": {"I": "5/2", "γ/2π_MHz/T": 2.669, "Q_barn": 0.122, "natural_abundance_percent": 4.1, "tests_on_radicals": {"with s-like spin": {"all_electron_a_in_HSE06_MHz": 577, "VASP's_error_percent": {"HSE06": -2, "r²SCAN": -1, "PBEsol": 0}}, "VASP's_error_in_b_in_HSE06_percent": 3}}, "¹¹⁵In": {"I": "9/2", "γ/2π_MHz/T": 9.386, "Q_barn": 0.77, "natural_abundance_percent": 95.71, "tests_on_radicals": {"with s-like spin": {"all_electron_a_in_HSE06_MHz": 3007, "VASP's_error_percent": {"HSE06": -3, "r²SCAN": 0, "PBEsol": 1}}, "with pure p spin": {"all_electron_a_in_HSE06_MHz": -489, "VASP's_error_percent": {"HSE06": -3, "r²SCAN": 2, "PBEsol": -2}}, "VASP's_error_in_b_in_HSE06_percent": 0}}}, "about_the_shells": "No symmetry was imposed on the runs. The approximate point group has those of the crystal's operations that keep the nearby atoms within 0.07 Å (0.2 Å in a flexible network, if its bonds match), and the main spins and their couplings within 15%, in HSE06 or on a mesh if one was run. Spins and tensors are averaged over it, since the supercell and its k-point often have less symmetry than the defect. Where they split like nuclei by more than that, the group found is too low. A shell is the nuclei of one element that lie about as far from the defect's middle and whose principal values match within about 5% of the largest, by symmetry or by chance. Its values are their mean, and its place, neighbours and axis are those of one of them. Only the defect's own atoms, those with the most spin and the most strongly coupled are given, and none that lies nearly as close to the defect's image in the next cell. The values are for one frozen structure, whose spin can be gathered on fewer atoms than ESR finds. A real centre that hops or tunnels between like distortions shows their average, and one on another of the host's sites may differ.", "approximate_point_group": "Cs", "shells": [{"nucleus": "¹⁹F", "count": 1, "role": "the defect's own", "place_Å": "0.00 0.00 0.00", "from_the_nearest_atom_with_the_most_spin_Å": 4.45, "neighbours": "1 Ga at 1.92 Å and 2 Zn at 1.99 to 2.00 Å", "spin_on_each_atom": {"HSE06": 0.035, "DD-PBE0": 0.035, "r²SCAN": 0.038, "PBEsol": 0.041}, "spin_in_its_sphere_in_HSE06": {"s": 0.001, "p": 0.035}, "isotropic_a_MHz": {"HSE06": 16.5, "DD-PBE0": 16.8, "r²SCAN": 6.62, "PBEsol": -7.73}, "core's_part_of_a_in_HSE06_MHz": -17.5, "axial_b_MHz": {"HSE06": -14.0, "DD-PBE0": -13.9, "r²SCAN": -15.2, "PBEsol": -15.3}, "principal_values_in_HSE06_MHz": [38.7, 22.3, -11.5], "axis_of_b_in_HSE06": "-0.07 -0.04 1.00"}, {"nucleus": "¹⁷O", "count": 1, "role": "the one with the most spin in HSE06", "place_Å": "3.28 1.91 2.32", "neighbours": "1 Ga at 1.90 Å and 2 Zn at 2.03 Å", "spin_on_each_atom": {"HSE06": 0.623, "DD-PBE0": 0.624, "r²SCAN": 0.536, "PBEsol": 0.442}, "spin_in_its_sphere_in_HSE06": {"s": 0.011, "p": 0.528}, "isotropic_a_MHz": {"HSE06": -17.8, "DD-PBE0": -17.4, "r²SCAN": -26.2, "PBEsol": -8.11}, "core's_part_of_a_in_HSE06_MHz": 28.6, "axial_b_MHz": {"HSE06": -33.1, "DD-PBE0": -33.2, "r²SCAN": -28.7, "PBEsol": -23.0}, "principal_values_in_HSE06_MHz": [-84.0, 15.4, 15.3], "axis_of_b_in_HSE06": "0.32 0.19 0.93", "quadrupole_coupling_eQVzz/h_MHz": {"HSE06": -9.21, "DD-PBE0": -9.24, "r²SCAN": -7.33, "PBEsol": -5.36}, "η_in_HSE06": 0.22}, {"nucleus": "¹⁷O", "count": 2, "place_Å": "-0.08 -2.32 0.36", "from_the_nearest_atom_with_the_most_spin_Å": 5.75, "neighbours": "2 Ga at 1.84 to 2.09 Å and 1 Zn at 2.24 Å", "spin_on_each_atom": {"HSE06": 0.585, "DD-PBE0": 0.586, "r²SCAN": 0.5, "PBEsol": 0.43}, "spin_in_its_sphere_in_HSE06": {"s": 0.011, "p": 0.496}, "isotropic_a_MHz": {"HSE06": -16.4, "DD-PBE0": -16.0, "r²SCAN": -24.7, "PBEsol": -9.03}, "core's_part_of_a_in_HSE06_MHz": 26.8, "axial_b_MHz": {"HSE06": -30.9, "DD-PBE0": -31.0, "r²SCAN": -26.2, "PBEsol": -21.5}, "principal_values_in_HSE06_MHz": [-78.1, 14.6, 14.3], "axis_of_b_in_HSE06": "-0.13 -0.49 0.86", "quadrupole_coupling_eQVzz/h_MHz": {"HSE06": -8.78, "DD-PBE0": -8.82, "r²SCAN": -6.59, "PBEsol": -4.81}, "η_in_HSE06": 0.32}, {"nucleus": "¹⁷O", "count": 2, "place_Å": "-0.04 -3.80 2.18", "from_the_nearest_atom_with_the_most_spin_Å": 6.61, "neighbours": "1 Ga at 1.90 Å and 2 Zn at 1.98 to 2.02 Å", "spin_on_each_atom": {"HSE06": 0.349, "DD-PBE0": 0.348, "r²SCAN": 0.314, "PBEsol": 0.281}, "spin_in_its_sphere_in_HSE06": {"s": 0.009, "p": 0.303}, "isotropic_a_MHz": {"HSE06": -19.6, "DD-PBE0": -19.5, "r²SCAN": -21.4, "PBEsol": -10.8}, "core's_part_of_a_in_HSE06_MHz": 16.5, "axial_b_MHz": {"HSE06": -19.2, "DD-PBE0": -19.1, "r²SCAN": -17.1, "PBEsol": -14.7}, "principal_values_in_HSE06_MHz": [-57.9, -0.51, -0.41], "axis_of_b_in_HSE06": "0.10 -0.60 0.79", "quadrupole_coupling_eQVzz/h_MHz": {"HSE06": -5.14, "DD-PBE0": -5.13, "r²SCAN": -4.45, "PBEsol": -3.78}, "η_in_HSE06": 0.73}, {"nucleus": "¹⁷O", "count": 1, "place_Å": "2.06 1.20 0.48", "from_the_nearest_atom_with_the_most_spin_Å": 2.32, "neighbours": "2 Ga at 1.82 to 2.10 Å and 2 Zn at 2.14 to 2.17 Å", "spin_on_each_atom": {"HSE06": 0.323, "DD-PBE0": 0.322, "r²SCAN": 0.325, "PBEsol": 0.302}, "spin_in_its_sphere_in_HSE06": {"s": 0.007, "p": 0.285}, "isotropic_a_MHz": {"HSE06": -11.7, "DD-PBE0": -11.5, "r²SCAN": -16.2, "PBEsol": -6.33}, "core's_part_of_a_in_HSE06_MHz": 15.6, "axial_b_MHz": {"HSE06": -17.8, "DD-PBE0": -17.8, "r²SCAN": -17.4, "PBEsol": -15.1}, "principal_values_in_HSE06_MHz": [-47.4, 6.29, 5.91], "axis_of_b_in_HSE06": "0.54 0.31 0.78", "quadrupole_coupling_eQVzz/h_MHz": {"HSE06": -4.31, "DD-PBE0": -4.3, "r²SCAN": -4.0, "PBEsol": -3.16}, "η_in_HSE06": 0.89}, {"nucleus": "⁶⁹Ga", "count": 1, "place_Å": "1.65 0.96 2.52", "from_the_nearest_atom_with_the_most_spin_Å": 1.9, "neighbours": "5 O at 1.89 to 2.10 Å", "spin_on_each_atom": {"HSE06": -0.013, "DD-PBE0": -0.013, "r²SCAN": -0.011, "PBEsol": -0.006}, "spin_in_its_sphere_in_HSE06": {"s": -0.006, "p": -0.01}, "isotropic_a_MHz": {"HSE06": -35.1, "DD-PBE0": -35.1, "r²SCAN": -31.0, "PBEsol": -24.2}, "axial_b_MHz": {"HSE06": -0.94, "DD-PBE0": -0.94, "r²SCAN": -0.71, "PBEsol": -0.32}, "principal_values_in_HSE06_MHz": [-37.0, -34.6, -33.8], "axis_of_b_in_HSE06": "-0.59 -0.34 0.74", "quadrupole_coupling_eQVzz/h_MHz": {"HSE06": 10.9, "DD-PBE0": 10.9, "r²SCAN": 9.0, "PBEsol": 7.73}, "η_in_HSE06": 0.07}, {"nucleus": "⁶⁷Zn", "count": 2, "place_Å": "0.04 -1.86 2.55", "from_the_nearest_atom_with_the_most_spin_Å": 4.98, "neighbours": "5 O at 1.95 to 2.24 Å", "spin_on_each_atom": {"HSE06": 0.001, "DD-PBE0": 0.002, "r²SCAN": 0.016, "PBEsol": 0.025}, "spin_in_its_sphere_in_HSE06": {"s": -0.006, "p": -0.007, "d": 0.015}, "isotropic_a_MHz": {"HSE06": -8.6, "DD-PBE0": -8.57, "r²SCAN": -7.8, "PBEsol": -5.71}, "axial_b_MHz": {"HSE06": 0.52, "DD-PBE0": 0.52, "r²SCAN": 0.9, "PBEsol": 1.13}, "principal_values_in_HSE06_MHz": [-9.5, -8.74, -7.57], "axis_of_b_in_HSE06": "0.02 -0.35 0.94", "quadrupole_coupling_eQVzz/h_MHz": {"HSE06": -6.0, "DD-PBE0": -6.02, "r²SCAN": -4.81, "PBEsol": -4.43}, "η_in_HSE06": 0.35}, {"nucleus": "¹¹⁵In", "count": 2, "place_Å": "0.01 -1.89 -3.09", "from_the_nearest_atom_with_the_most_spin_Å": 7.38, "neighbours": "6 O at 2.14 to 2.25 Å", "spin_on_each_atom": {"HSE06": -0.001, "DD-PBE0": -0.001, "r²SCAN": -0.001, "PBEsol": 0.0}, "isotropic_a_MHz": {"HSE06": -4.24, "DD-PBE0": -4.09, "r²SCAN": -5.34, "PBEsol": -4.74}, "axial_b_MHz": {"HSE06": 0.07, "DD-PBE0": 0.06, "r²SCAN": 0.08, "PBEsol": 0.09}, "principal_values_in_HSE06_MHz": [-4.31, -4.3, -4.11], "axis_of_b_in_HSE06": "-0.08 0.72 0.69", "quadrupole_coupling_eQVzz/h_MHz": {"HSE06": 145, "DD-PBE0": 145, "r²SCAN": 137, "PBEsol": 139}, "η_in_HSE06": 0.9}], "agreement_between_methods": {"about": "Each is against HSE06. The overlap is 1 − Σ|s − s′|/Σ(|s| + |s′|) over all atoms, and is 1 where their spins are the same. The counts and the mean are over the shells above that have a principal value of 5 MHz or more in HSE06, and the mean is of the changes' sizes, in the principal value whose axis lies nearest to that of HSE06's largest. DD-PBE0 has nearly HSE06's share of exact exchange in this host, so their agreement is little test.", "DD-PBE0": {"overlap_of_the_atoms'_spins": 1.0, "shells_with_the_same_sign_of_a": "7 of 7", "same_strongest_shell": true, "mean_change_in_the_largest_principal_value_percent": 0}, "r²SCAN": {"overlap_of_the_atoms'_spins": 0.9, "shells_with_the_same_sign_of_a": "7 of 7", "same_strongest_shell": true, "mean_change_in_the_largest_principal_value_percent": 7}, "PBEsol": {"overlap_of_the_atoms'_spins": 0.79, "shells_with_the_same_sign_of_a": "6 of 7", "same_strongest_shell": true, "mean_change_in_the_largest_principal_value_percent": 34}}, "host_crystal": {"space_group": "P2/m", "primitive_cell_Å": ["6.6346 0.0248 0.0275", "-1.6479 2.8543 0.0000", "1.6985 0.9806 8.6074"], "supercell_matrix": [[-2, -3, 1], [0, 3, -1], [-1, -3, -1]], "nearest_image_Å": 13.2}, "run_times": ["a rough start in PBEsol or PBEsol+U, an HSE06 relaxation, and the couplings in HSE06 and then in the three other methods, in VASP (169 atoms): 5,781 s on 32 vCPUs (Intel Xeon)."]}